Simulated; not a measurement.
{"title": "BH₃(g) → BH₂* + H*, at the two atoms of one dimer (bare Si and bare Si) on Si(001)-2×1, strained by +1.5% in its plane", "sort": "dissociative adsorption", "process": "epitaxy on Si from the vapour, or its doping, pretreatment or contamination", "equation": "BH₃(g) → BH₂* + H*", "surface": "Si(001)-2×1, strained by +1.5% in its plane: rows of dimers, eight to a cell. It is clean. The site is the two atoms of one dimer (Si and Si), which are bare. In the equation, * marks a group on the surface.", "molecules": ["borane"], "series": [{"series": "dissociative adsorption, as the strain changes (reaction: BH₃(g) → BH₂* + H*; crystal: Si; face: (001)-2×1; cover of the other sites: none; at the two atoms of one dimer (bare Si and bare Si))", "what_changes": "the strain", "here": "strained by +1.5% in its plane"}, {"series": "dissociative adsorption, as the reaction changes (crystal: Si; face: (001)-2×1; cover of the other sites: none; strain: strained by +1.5% in its plane; at the two atoms of one dimer (bare Si and bare Si))", "what_changes": "the reaction", "here": "BH₃(g) → BH₂* + H*"}, {"series": "dissociative adsorption, as the crystal changes (reaction: BH₃(g) → BH₂* + H*; face: (001)-2×1; cover of the other sites: none; site: the two atoms of one dimer; strain: strained by +1.5% in its plane)", "what_changes": "the crystal", "here": "Si, at the two atoms of one dimer (bare Si and bare Si)"}], "method": {"slab": "The slab has 7 atomic layers, and was built, before its strain, at the bulk's r²SCAN+rVV10 lattice constants. Its lowest two layers are held, as is the underside's ending of H. The top's reconstruction and cover were chosen, and weren't tested against others. For this record DFT relaxed all but the 64 held atoms of the slab's 144 (Si₁₁₂H₃₂), in a periodic cell of 15.61 by 15.61 Å at 90° (2.44 nm²) that is 25 Å high.", "dft": "Plane-wave PAW DFT in our DFT code, with a cutoff of 510 eV (around which the plane waves fade out), the single k-point (0.25, 0.25), Gaussian smearing of 0.02 eV and a dipole correction. Each gas is one molecule in a box, at the same cutoff. Structures were converged on r²SCAN+rVV10's own forces, to 0.03 eV/Å unless a doubt says otherwise, by our optimiser, in which a learned potential only chooses the next point. Each energy is then a single point with a search for lower electronic states, magnetic ones included. The values in HSE06-D3(BJ), rev-vdW-DF2 and RPBE are such single points on r²SCAN+rVV10's structures, and not those methods' own minima or saddles. RPBE has no dispersion term, so can put a state that dispersion binds, as it does a large adsorbed molecule, far too high.", "search": "Paths were searched with the potential PET-MAD (PET-MAD-S 1.6, learned from r²SCAN without spin), with D3(BJ) added. From 2 choices of reacting atoms it relaxed 212 poses with the bonds half made, tried to climb from 24 of them to saddles, and drove the bonds from 20 other starts, and found 21 paths, repeats included. Some of those tries were on this slab with its other bare atoms of group IV capped by H, since the potential can let them catch the fragments. A saddle from there was only a first guess on the bare slab. 3 of the lowest paths were then tried in DFT. The record gives one that runs downhill from the gas if there is one, and otherwise the lowest, preferring those without side reactions. Each saddle has a negative curvature in DFT, and was followed down on both sides. A lower path, or another reaction altogether, may exist. Any barrier between the gas and the path's start wasn't searched for in DFT.", "zero_point_terms": "They are harmonic, from the vibrations of 10 atoms at and around the reacting bonds, with all the others held. Each is for r²SCAN+rVV10's own states, and needn't suit a method whose value is between others.", "warnings": "The optimiser's points go through the program's interface for dynamics, which can warn of a trajectory's energy whenever the search jumps to an unrelated structure. A real change of electronic state at a given structure shows against its single point, and is then listed as a doubt."}, "known_errors": ["This sort of step missed our check against measurements. Against 3 measured activation energies of hydrides' and HCl's sticking on Si(001) and Ge(001), with zero-point terms added and the lowest of our mechanisms for each, r²SCAN+rVV10 was off by 0.33 eV on average (98% of their mean size), and too low in each. On the same structures the error was 0.26 eV (77%) in HSE06-D3(BJ), 0.21 eV (62%) in rev-vdW-DF2, 0.19 eV (57%) in RPBE. An apparent activation energy of sticking is only a rough measure of the saddle's energy from the gas.", "In 94 random steps of this kind, a second search with two to four times the tries found a path more than 0.1 eV lower, or one with no barrier, in 6, where barriers averaged 1.0 eV. Six slower ones hadn't ended, and neither search can find a mechanism that wasn't among its routes.", "On our structures, mostly of non-metals, VASP's single points repeated 133 of r²SCAN+rVV10's barriers to 0.008 eV on average (1% of their mean size), and 159 reaction energies to 0.012 eV (1%). A finer k-mesh moved such values by under 0.01 eV on average (under 1%), and by 0.17 eV at most.", "Energies are electronic ones, extrapolated to no smearing, with no zero-point, thermal or entropy terms and no spin–orbit coupling. They hold for this slab and coverage, and the slab's size wasn't varied for this case."], "doubts": ["Some of these results are doubtful; see the notes after them."], "reacting_bonds": {"site_and_mechanism": "BH₂ goes to a surface Si atom and H to the other", "bonds_to_form": ["B145–Si12", "H146–Si11"], "bonds_to_break": ["B145–H146"]}, "outcome": "One saddle was found on the path.", "values": [{"quantity": "barrier", "definition": "The energy of the saddle less that of the path's start.", "eV": {"r²SCAN+rVV10": 0.08, "HSE06-D3(BJ)": 0.08, "rev-vdW-DF2": 0.06, "RPBE": 0.06}, "agreement": "The slab's 3 methods with dispersion span 0.02 eV.", "zero_point_term_to_add_eV": {"r²SCAN+rVV10": -0.05}}, {"quantity": "saddle's energy from the gas", "definition": "The energy of the saddle less that of the reactants apart. It's negative where the saddle lies below the gas's level.", "eV": {"r²SCAN+rVV10": -2.15, "HSE06-D3(BJ)": -2.09, "rev-vdW-DF2": -1.93, "RPBE": -1.63}, "agreement": "The slab's 3 methods with dispersion agree on the sign, and span 0.22 eV, or 10% of r²SCAN+rVV10's value. RPBE, without dispersion, has the same sign as r²SCAN+rVV10.", "zero_point_term_to_add_eV": {"r²SCAN+rVV10": 0.06}}, {"quantity": "reverse barrier", "definition": "The energy of the saddle less that of the path's end.", "eV": {"r²SCAN+rVV10": 0.03, "HSE06-D3(BJ)": 0.02, "rev-vdW-DF2": 0.03, "RPBE": 0.03}, "agreement": "The slab's 3 methods with dispersion span 0.01 eV.", "zero_point_term_to_add_eV": {"r²SCAN+rVV10": -0.01}}, {"quantity": "adsorption energy", "definition": "The energy of the path's start less that of the reactants apart. It's negative where the gas binds. In that state Si12–B145 formed already, though none of the step's bonds has parted. Only places near the reacting sites were searched.", "eV": {"r²SCAN+rVV10": -2.23, "HSE06-D3(BJ)": -2.18, "rev-vdW-DF2": -1.99, "RPBE": -1.69}, "agreement": "The slab's 3 methods with dispersion agree on the sign, and span 0.24 eV, or 11% of r²SCAN+rVV10's value. RPBE, without dispersion, has the same sign as r²SCAN+rVV10.", "zero_point_term_to_add_eV": {"r²SCAN+rVV10": 0.11}}, {"quantity": "reaction energy", "definition": "The energy of the path's end less that of the reactants apart. It's negative where the step releases energy. The product is the minimum in which this path ends, and may not be the lowest.", "eV": {"r²SCAN+rVV10": -2.19, "HSE06-D3(BJ)": -2.11, "rev-vdW-DF2": -1.96, "RPBE": -1.65}, "agreement": "The slab's 3 methods with dispersion agree on the sign, and span 0.23 eV, or 11% of r²SCAN+rVV10's value. RPBE, without dispersion, has the same sign as r²SCAN+rVV10.", "zero_point_term_to_add_eV": {"r²SCAN+rVV10": 0.07}}, {"quantity": "reaction energy to the lowest product found", "definition": "The same equation's energy, to the lowest product of a separate search over sites and conformers, which a learned potential proposed and DFT relaxed. No path to that product was calculated. This case's series take this value. Its route or site, before it relaxed: BH₂ goes to a surface Si atom and H to the other. In it Si11 is bonded to H146, Si23, Si27 and Si12; Si12 is bonded to B145, Si28, Si11 and Si24; B145 is bonded to H147, H148, Si12, Si24 and Si8; H146 is bonded to Si11.", "eV": {"r²SCAN+rVV10": -2.47, "HSE06-D3(BJ)": -2.34, "rev-vdW-DF2": -2.24, "RPBE": -1.85}, "agreement": "The slab's 3 methods with dispersion agree on the sign, and span 0.23 eV, or 9% of r²SCAN+rVV10's value. RPBE, without dispersion, has the same sign as r²SCAN+rVV10."}], "notes": ["No rate is given, since the barrier or the vibrations that were calculated don't support one.", "HSE06-D3(BJ)'s values are less sure, since the program warned of the surface before the step, the path's start, the saddle and the path's end (dispersion reference change)."], "states": {"about": "All of these are r²SCAN+rVV10's, unless a key names another method. An atom's number is its place in the cell, and a bonded neighbour is any atom within about 1.3 times the sum of the covalent radii, which at a saddle can be a mere contact. Energies count from the surface before the step, with any arriving gas far away. An imaginary wavenumber is from DFT's curvature along a direction that the optimiser's model gave, so its size is a lower limit. Stiff vibrations are the harmonic ones above 1300 cm⁻¹, of the atoms around the reacting bonds alone. Bader's charges are left out where their basins were doubtful, and on a slab with covalent bonds between like atoms, where their signs can mislead. Löwdin's are on another scale, and are too positive by the electrons that their orbitals miss, as their mean shows. A slab's gap and edges are those of the whole thin slab at its k-points, surface states and underside included, so they aren't the material's own. Those points omit Γ, so they can overstate even the slab's gap, and serve only to compare states. Where a molecule has no bound empty level, its LUMO is a state of its box. The dipole is the whole cell's, and is positive where its positive end is on top.", "in_order": [{"state": "the surface before the step", "is": "a minimum", "bonded_neighbours_Å": {"Si11": "Si12 2.33, Si27 2.35, Si23 2.35", "Si12": "Si11 2.33, Si24 2.39, Si28 2.39"}, "loewdin_charges_e": {"Si11": 0.23, "Si12": -0.12, "mean of all atoms": 0.04}, "gap_eV": {"r²SCAN+rVV10": 0.42, "HSE06-D3(BJ)": 0.79}, "band_edges_from_the_vacuum_eV": {"r²SCAN+rVV10": {"highest_filled": -5.27, "lowest_empty": -4.85}, "HSE06-D3(BJ)": {"highest_filled": -5.43, "lowest_empty": -4.64}}, "dipole_e_Å": -0.34}, {"state": "the arriving gas", "is": "a molecule of BH₃", "lengths_Å": {"B145–H146": 1.19}, "stiff_vibrations_per_cm": [2560, 2691, 2692], "bonded_neighbours_Å": {"B145": "H147 1.19, H148 1.19, H146 1.19", "H146": "B145 1.19"}, "loewdin_charges_e": {"B145": 0.02, "H146": 0.06, "mean of all atoms": 0.05}, "homo_lumo_gap_eV": {"r²SCAN+rVV10": 6.27, "HSE06-D3(BJ)": 7.17}}, {"state": "the path's start", "is": "a minimum", "energy_eV": -2.23, "lengths_Å": {"B145–Si12": 2.03, "H146–Si11": 1.61, "B145–H146": 1.42}, "stiff_vibrations_per_cm": [1312, 1707, 2533, 2627], "bonded_neighbours_Å": {"Si11": "H146 1.61, B145 2.29, Si12 2.36, Si23 2.37, Si27 2.37", "Si12": "B145 2.03, Si28 2.36, Si11 2.36, Si24 2.36", "B145": "H148 1.20, H147 1.20, H146 1.42, Si12 2.03, Si11 2.29", "H146": "B145 1.42, Si11 1.61"}, "loewdin_charges_e": {"Si11": 0.29, "Si12": 0.16, "B145": -0.47, "H146": 0.09, "mean of all atoms": 0.04}, "gap_eV": {"r²SCAN+rVV10": 0.48, "HSE06-D3(BJ)": 0.85}, "dipole_e_Å": -0.39, "other_bonds_since_the_reactants": "Si11–B145 formed"}, {"state": "the saddle", "is": "a saddle", "energy_eV": -2.15, "lengths_Å": {"B145–Si12": 1.97, "H146–Si11": 1.52, "B145–H146": 1.93}, "angles_deg": {"H146–B145–Si12": 102, "B145–H146–Si11": 91}, "imaginary_wavenumber_per_cm": 272, "stiff_vibrations_per_cm": [2017, 2564, 2660], "bonded_neighbours_Å": {"Si11": "H146 1.52, Si23 2.37, Si27 2.37, Si12 2.42, B145 2.49", "Si12": "B145 1.97, Si28 2.36, Si24 2.36, Si11 2.42", "B145": "H147 1.19, H148 1.19, Si12 1.97, Si11 2.49", "H146": "Si11 1.52"}, "loewdin_charges_e": {"Si11": 0.21, "Si12": 0.19, "B145": -0.33, "H146": 0.02, "mean of all atoms": 0.04}, "gap_eV": {"r²SCAN+rVV10": 0.49, "HSE06-D3(BJ)": 0.87}, "dipole_e_Å": -0.36}, {"state": "the path's end", "is": "a minimum", "energy_eV": -2.19, "lengths_Å": {"B145–Si12": 1.95, "H146–Si11": 1.5, "B145–H146": 2.54}, "stiff_vibrations_per_cm": [2127, 2571, 2665], "bonded_neighbours_Å": {"Si11": "H146 1.50, Si23 2.38, Si27 2.38, Si12 2.47", "Si12": "B145 1.95, Si28 2.37, Si24 2.37, Si11 2.47", "B145": "H147 1.19, H148 1.19, Si12 1.95", "H146": "Si11 1.50"}, "loewdin_charges_e": {"Si11": 0.19, "Si12": 0.21, "B145": -0.26, "H146": -0.02, "mean of all atoms": 0.04}, "gap_eV": {"r²SCAN+rVV10": 0.48, "HSE06-D3(BJ)": 0.85}, "dipole_e_Å": -0.34}]}, "structures": {"about": "Positions in Å of the reacting groups and the atoms that hold them, with the vacuum along +z. The slab is periodic in its plane, so two bonded atoms may be printed a cell apart. The minima and saddles are r²SCAN+rVV10's.", "the path's start": "Si11 8.61 7.80 14.65; Si12 10.96 7.80 14.88; Si23 7.94 5.74 13.71; Si24 11.58 5.87 13.68; Si27 7.94 9.86 13.71; Si28 11.58 9.73 13.68; B145 9.84 7.80 16.58; H146 8.46 7.80 16.25; H147 9.85 8.84 17.17; H148 9.85 6.76 17.17", "the saddle": "Si11 8.53 7.80 14.77; Si12 10.95 7.80 14.88; Si23 7.94 5.77 13.71; Si24 11.58 5.87 13.68; Si27 7.94 9.84 13.71; Si28 11.58 9.73 13.68; B145 10.13 7.80 16.68; H146 8.24 7.80 16.27; H147 9.98 8.84 17.24; H148 9.98 6.76 17.24", "the path's end": "Si11 8.49 7.80 14.85; Si12 10.96 7.80 14.90; Si23 7.94 5.79 13.71; Si24 11.58 5.88 13.67; Si27 7.94 9.81 13.71; Si28 11.58 9.73 13.67; B145 10.47 7.80 16.78; H146 7.98 7.80 16.26; H147 10.26 8.84 17.33; H148 10.27 6.76 17.33"}, "notes_on_the_results": {"doubts": ["The program warned of the lowest product in HSE06-D3(BJ) (dispersion reference change)."]}, "run_times": ["relaxations with the learned potential PET-MAD and D3(BJ) (144 atoms): 79 s on 8 vCPUs (AMD EPYC).", "r²SCAN+rVV10 relaxation in our DFT code, with the learned potential PET-MAD choosing the steps, 8 runs (144 to 148 atoms): 81 to 362 s each on 16 vCPUs (AMD EPYC, Intel Xeon).", "r²SCAN+rVV10 single point in our DFT code, with a search for lower electronic states, 11 runs (144 to 148 atoms): 159 to 619 s each on 16 vCPUs (AMD EPYC, AMD EPYC 9755, Intel Xeon, Intel Xeon Platinum 8259CL).", "search for the step's paths with the learned potential PET-MAD and D3(BJ), 2 runs (148 to 162 atoms): 1,192 to 1,945 s each on 16 vCPUs (AMD EPYC).", "r²SCAN+rVV10 relaxation of a molecule in our DFT code, with the learned potential PET-MAD choosing the steps (4 atoms): 18 s on 8 vCPUs (AMD EPYC).", "r²SCAN+rVV10 single point of a molecule in our DFT code, with a search for lower electronic states (4 atoms): 20 s on 8 vCPUs (AMD EPYC).", "r²SCAN+rVV10 search for saddles and their ends in our DFT code, with the learned potential PET-MAD choosing the steps (148 atoms): 667 s on 16 vCPUs (AMD EPYC).", "search for the lowest product with the learned potential PET-MAD and D3(BJ) (148 atoms): 288 s on 16 vCPUs (Intel Xeon).", "rev-vdW-DF2 single point in our DFT code, with a search for lower electronic states, 2 runs (144 to 148 atoms): 112 to 156 s each on 16 vCPUs (AMD EPYC, AMD EPYC 9755).", "RPBE single point in our DFT code, with a search for lower electronic states, 2 runs (144 to 148 atoms): 58 to 195 s each on 16 vCPUs (AMD EPYC, AMD EPYC 9755).", "HSE06-D3(BJ) single point in our DFT code, with a search for lower electronic states (148 atoms): 29 s on one H100.", "rev-vdW-DF2 single point of a molecule in our DFT code, with a search for lower electronic states (4 atoms): 9 s on 8 vCPUs (AMD EPYC).", "RPBE single point of a molecule in our DFT code, with a search for lower electronic states (4 atoms): 6 s on 8 vCPUs (AMD EPYC).", "HSE06-D3(BJ) single point of a molecule in our DFT code, with a search for lower electronic states (4 atoms): 12 s on 8 vCPUs (AMD EPYC).", "HSE06-D3(BJ) single point in our DFT code, with a search for lower electronic states (144 atoms): 27 s on one H200.", "rev-vdW-DF2 single points on 3 structures in our DFT code, with a search for lower electronic states (148 atoms): 274 s on 16 vCPUs (AMD EPYC).", "RPBE single points on 3 structures in our DFT code, with a search for lower electronic states (148 atoms): 253 s on 16 vCPUs (AMD EPYC).", "HSE06-D3(BJ) single points on 3 structures in our DFT code, with a search for lower electronic states (148 atoms): 75 s on one H200.", "r²SCAN+rVV10 force constants by finite differences in our DFT code, 4 runs (144 to 148 atoms): 486 to 1,100 s each on 16 vCPUs (AMD EPYC).", "r²SCAN+rVV10 force constants by finite differences in our DFT code (4 atoms): 39 s on 8 vCPUs (AMD EPYC)."]}